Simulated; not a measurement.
{"formula": "Ca2Au2Al", "space_group": "C2/m", "property": "plasma frequency and Fermi velocity", "method": {"name": "r²SCAN", "program": "The DFT code and BoltzTraP2 26.3.1", "known_error": "In our tests on 28 metals, its plasma frequencies missed the measured ones by 13% in the median and were mostly too high, most of all in the magnets Fe and FeSn, at 1.7 and 2.6 times the measured."}, "notes": ["BoltzTraP2 interpolated the bands from 5514 irreducible k-points. The sums over the Fermi surface are at 300 K, without spin–orbit coupling. The plasma frequency is Drude's, unscreened. All electrons are taken to have one mean free path λ, which isn't calculated. Correlations that make electrons heavier are left out."], "structure": {"cell": {"a": 11.176, "b": 4.411, "c": 10.835, "beta": 118.81}, "sites": [["Ca", "4i", 0.0045, 0, 0.1707], ["Ca", "4i", 0.1876, 0, 0.6075], ["Au", "4i", 0.3515, 0, 0.9315], ["Au", "4i", 0.4886, 0, 0.6261], ["Al", "4i", 0.2808, 0, 0.133]], "relaxed_in": "r²SCAN", "starting_structure": "a calculated one from the Alexandria database"}, "values": {"plasma_frequency_eV": 3.67, "rms_fermi_velocity_1e5_m_per_s": 4.36, "resistivity_times_mean_free_path_1e-16_ohm_m2": 17.6, "lowest_plasma_frequency_eV": 2.76, "highest_plasma_frequency_eV": 4.09, "resistivity_times_mean_free_path_along_best_axis_1e-16_ohm_m2": 14.4, "resistivity_times_mean_free_path_along_worst_axis_1e-16_ohm_m2": 26.8}, "ground_state": {"method": "r²SCAN", "program": "dft", "energy_above_hull_meV_per_atom": 43, "magnetic_order": "none"}, "notes_on_the_results": {"notes": ["The plasma frequency is 4.09 eV along b, 4.01 at 9° from the normal to the ab plane and 2.76 at 9° from a, with a root mean square of 3.67. On their own k-mesh, these sums have 0.64 states per eV and atom at the Fermi level.", "The resistivity times λ is 14.4 × 10⁻¹⁶ Ω m² along b, 15.7 at 12° from the normal to the ab plane and 26.8 at 12° from a, with a harmonic mean of 17.6."]}, "run_times": {"this_property": ["r²SCAN single point with band energies, 14 runs (10 atoms, 240 k-points): from 13 s (bands at 128 k-points) to 41 s (bands at 320 k-points) on 16 vCPUs, summing to 5.8 min.", "BoltzTraP2, band interpolation and Boltzmann transport, 4 runs (10 atoms, 7 bands): from 3 s (128 irreducible k-points) to 16 s (1,876 irreducible k-points) on 4 vCPUs (AMD EPYC), summing to 29 s.", "BoltzTraP2, band interpolation and Boltzmann transport (10 atoms, 7 bands, 5,514 irreducible k-points): 72 s on 32 vCPUs (Intel Xeon).", "Together these used 2.2 vCPU-hours."]}}